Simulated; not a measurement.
{"material": "amorphous Si₀.₉La₀.₁O₁.₁₉N₀.₅₁ on GaN", "family": "amorphous insulators on GaN and silicon carbide", "design": {"channel": "GaN", "host": "Si", "guest": "La", "share": 0.1, "nitrogen": 0.3}, "what": "one cell of amorphous Si₀.₉La₀.₁O₁.₁₉N₀.₅₁", "formula": "La4N22O51Si39", "method": "Quenched from the melt with the learned potential PET-MAD, which also gave the vibrations, and relaxed with its cell in r²SCAN (our DFT code). The gap with vibrations is from one snapshot, so its difference from the gap at rest is noisy. A gap is at Γ. It passes over one filled level for every 20 anions, and up to as many empty ones that are spread over fewer than ten atoms. The optical permittivity is from r²SCAN in VASP.", "check_against_measurements": {"summary": "Barriers for holes were compared with 18 photoemission values from three groups, mostly of simple oxides on GaN. A change of insulator within one group's values was 0.63 eV off, against 1.03 eV for predicting no change, but among the metal oxides alone it was hardly better than predicting no change. Barriers for electrons failed the same check (1.6 eV off, no better than no change), and oxynitrides, the interface's own dipole and the other properties are unchecked.", "properties": {"barrier for holes": {"bar": "missed, with an error in a change of 0.63 eV, where 0.5 was allowed and predicting no change gives 1.03", "least_change_taken_as_resolved": "0.65 eV"}}, "failed": {"barrier for electrons": "an error in a change of 1.63 eV, against a bar of 0.50 and 1.60 for predicting no change"}}, "known_limit": "Against 12 measured cases on GaN and SiC, ten of this method's conduction edges were within about 0.8 eV, as often high as low. MgO's was about 3 eV too low, and that of an oxide of Al and Ti 1.5 eV too high. So a change in the barrier for electrons between insulators was no better than predicting none.", "caveats": ["By our own rule, a cell is partly crystallised if its cations' strongest Bragg peak is over half a perfect crystal's. Glassy ones have 0.15 to 0.4 of it, and some lie between.", "The hybrid's gaps of these glasses can miss those of real films by about 2 eV either way. Silica's is 9.9 eV against a measured 8.9 (Afanas'ev and Stesmans, 2000), and MgO's barriers on GaN are 2.3 eV for holes and 0.1 for electrons, against a measured 1.2 and 2.8 (Supardan and colleagues, 2019)."], "quench_ps": 13.8, "partly_crystallised": false, "density_g_cm3": 2.999, "optical_permittivity_zz": 2.915, "gap_ev": {"r2scan": 3.842, "hse06": 4.678, "dielectric_dependent_pbe0": 6.243, "dielectric_dependent_pbe0_with_vibrations": 6.116}, "cations": {"La": {"anions_around": 6.5, "median_bond_angstrom": 2.575}, "Si": {"anions_around": 4.026, "median_bond_angstrom": 1.665}}, "largest_force_left_ev_angstrom": 0.042, "structure_from_learned_potential": {"lattice_angstrom": [[11.551, 0.0, 0.0], [0.0, 11.551, 0.0], [0.0, 0.0, 11.551]], "sites_fractional": [["N", 0.0164, 0.2134, 0.9003], ["La", 0.4001, 0.0444, 0.95], ["N", 0.6166, 0.0168, 0.1494], ["N", 0.7327, 0.3829, 0.6643], ["Si", 0.1938, 0.8085, 0.7461], ["O", 0.8806, 0.4035, 0.8511], ["Si", 0.0919, 0.8492, 0.9818], ["Si", 0.8917, 0.6773, 0.4804], ["Si", 0.5374, 0.5183, 0.8171], ["O", 0.2274, 0.0889, 0.8667], ["O", 0.2466, 0.8991, 0.6514], ["Si", 0.9708, 0.8844, 0.7714], ["O", 0.4715, 0.4491, 0.2847], ["Si", 0.5535, 0.1363, 0.2019], ["O", 0.6118, 0.2155, 0.3238], ["Si", 0.1683, 0.4465, 0.9956], ["Si", 0.1237, 0.7737, 0.3651], ["Si", 0.4156, 0.2202, 0.634], ["N", 0.4328, 0.1953, 0.1303], ["Si", 0.3475, 0.3557, 0.8513], ["N", 0.1318, 0.894, 0.2867], ["N", 0.2683, 0.345, 0.9698], ["O", 0.2117, 0.1017, 0.2197], ["O", 0.1939, 0.8509, 0.8814], ["O", 0.7829, 0.9701, 0.4596], ["Si", 0.7133, 0.1402, 0.8397], ["O", 0.4973, 0.6436, 0.8616], ["N", 0.3486, 0.3295, 0.5537], ["Si", 0.1891, 0.6529, 0.1399], ["N", 0.6344, 0.918, 0.6216], ["O", 0.0645, 0.5222, 0.4769], ["Si", 0.6953, 0.5825, 0.1339], ["N", 0.6218, 0.4306, 0.4511], ["O", 0.0816, 0.5126, 0.7017], ["O", 0.5511, 0.2492, 0.5975], ["O", 0.1638, 0.557, 0.907], ["O", 0.9694, 0.8527, 0.908], ["Si", 0.3153, 0.591, 0.433], ["Si", 0.3978, 0.8219, 0.1413], ["N", 0.2464, 0.4714, 0.3681], ["O", 0.8358, 0.5608, 0.158], ["Si", 0.4037, 0.778, 0.3974], ["Si", 0.1059, 0.5117, 0.3448], ["N", 0.8675, 0.9203, 0.6739], ["La", 0.9422, 0.9848, 0.3337], ["Si", 0.7636, 0.8813, 0.5714], ["Si", 0.3684, 0.456, 0.6325], ["O", 0.7783, 0.7523, 0.5189], ["O", 0.4221, 0.8827, 0.4976], ["O", 0.0936, 0.9578, 0.0693], ["N", 0.9565, 0.3427, 0.5929], ["Si", 0.7481, 0.3935, 0.8122], ["O", 0.1366, 0.2058, 0.6913], ["O", 0.0068, 0.4471, 0.2725], ["Si", 0.1099, 0.1462, 0.8232], ["Si", 0.912, 0.0618, 0.6681], ["O", 0.9019, 0.5933, 0.5975], ["O", 0.8501, 0.0542, 0.1797], ["O", 0.6733, 0.5062, 0.8434], ["O", 0.3164, 0.2605, 0.3253], ["Si", 0.5874, 0.9301, 0.7591], ["Si", 0.1933, 0.5549, 0.7721], ["O", 0.0376, 0.4144, 0.019], ["Si", 0.5722, 0.737, 0.948], ["Si", 0.9516, 0.3265, 0.9511], ["N", 0.3186, 0.9371, 0.1126], ["N", 0.6579, 0.6745, 0.0385], ["N", 0.4575, 0.6361, 0.4148], ["O", 0.643, 0.5965, 0.2683], ["O", 0.4513, 0.8269, 0.275], ["O", 0.656, 0.4426, 0.0959], ["Si", 0.062, 0.2377, 0.578], ["O", 0.2106, 0.5162, 0.1145], ["Si", 0.3764, 0.941, 0.6212], ["Si", 0.5529, 0.5345, 0.3563], ["N", 0.9953, 0.7697, 0.4319], ["O", 0.4731, 0.8123, 0.022], ["O", 0.3938, 0.0837, 0.5943], ["O", 0.982, 0.1164, 0.5529], ["O", 0.8558, 0.5787, 0.3836], ["Si", 0.343, 0.151, 0.242], ["O", 0.4726, 0.4159, 0.8952], ["Si", 0.192, 0.9665, 0.175], ["La", 0.5925, 0.052, 0.463], ["O", 0.689, 0.2773, 0.8666], ["Si", 0.7393, 0.0771, 0.0962], ["N", 0.5933, 0.0639, 0.8164], ["Si", 0.8203, 0.2797, 0.6115], ["O", 0.6232, 0.8295, 0.8525], ["O", 0.0589, 0.7975, 0.7092], ["N", 0.7843, 0.3697, 0.2744], ["O", 0.118, 0.6429, 0.2707], ["Si", 0.6948, 0.3188, 0.3787], ["O", 0.4476, 0.0778, 0.308], ["O", 0.7636, 0.2443, 0.4827], ["Si", 0.8709, 0.4926, 0.2755], ["O", 0.1071, 0.7309, 0.059], ["O", 0.1412, 0.2715, 0.4671], ["O", 0.021, 0.0263, 0.7628], ["N", 0.5106, 0.4755, 0.6721], ["Si", 0.6043, 0.3913, 0.5937], ["O", 0.6747, 0.2171, 0.1197], ["N", 0.2608, 0.7289, 0.413], ["La", 0.4284, 0.4043, 0.1086], ["O", 0.3183, 0.7014, 0.1524], ["O", 0.2457, 0.6809, 0.7389], ["Si", 0.7464, 0.3386, 0.1316], ["O", 0.8558, 0.3121, 0.0541], ["O", 0.3902, 0.2429, 0.7715], ["N", 0.2949, 0.4518, 0.7562], ["Si", 0.2651, 0.3328, 0.43], ["O", 0.442, 0.9119, 0.7415], ["O", 0.7756, 0.0859, 0.9576], ["Si", 0.9951, 0.49, 0.5962], ["O", 0.3051, 0.5591, 0.5674], ["N", 0.8121, 0.16, 0.7074]]}, "structure_after_r2scan": {"lattice_angstrom": [[11.83, -0.179, 0.088], [-0.179, 11.457, 0.127], [0.088, 0.127, 11.343]], "sites_fractional": [["N", 0.0078, 0.2181, 0.8995], ["La", 0.3914, 0.0478, 0.9317], ["N", 0.6214, 0.023, 0.1843], ["N", 0.7331, 0.3866, 0.6669], ["Si", 0.1909, 0.8094, 0.7371], ["O", 0.8748, 0.4092, 0.8537], ["Si", 0.0952, 0.8454, 0.9783], ["Si", 0.8963, 0.6763, 0.4875], ["Si", 0.536, 0.515, 0.8209], ["O", 0.2152, 0.0931, 0.871], ["O", 0.2504, 0.9024, 0.6435], ["Si", 0.9713, 0.8833, 0.7707], ["O", 0.4739, 0.447, 0.2868], ["Si", 0.5529, 0.15, 0.2042], ["O", 0.6048, 0.2181, 0.3316], ["Si", 0.1677, 0.4443, 0.9978], ["Si", 0.1271, 0.7725, 0.3666], ["Si", 0.4186, 0.2199, 0.6301], ["N", 0.4389, 0.2015, 0.1256], ["Si", 0.3436, 0.3509, 0.8535], ["N", 0.1393, 0.8944, 0.2857], ["N", 0.2645, 0.3431, 0.9752], ["O", 0.2182, 0.1026, 0.2056], ["O", 0.1944, 0.8505, 0.8743], ["O", 0.7962, 0.9589, 0.4521], ["Si", 0.7081, 0.1382, 0.8438], ["O", 0.4963, 0.6358, 0.8756], ["N", 0.3519, 0.3288, 0.5491], ["Si", 0.1917, 0.651, 0.1396], ["N", 0.6375, 0.9168, 0.6107], ["O", 0.0675, 0.524, 0.48], ["Si", 0.6996, 0.5876, 0.1345], ["N", 0.6215, 0.4341, 0.4535], ["O", 0.0864, 0.5024, 0.7067], ["O", 0.5508, 0.2571, 0.6086], ["O", 0.1753, 0.558, 0.9079], ["O", 0.9745, 0.8425, 0.9082], ["Si", 0.3137, 0.5878, 0.4283], ["Si", 0.3985, 0.823, 0.1352], ["N", 0.2424, 0.4702, 0.3651], ["O", 0.8363, 0.5681, 0.1612], ["Si", 0.4009, 0.7756, 0.3945], ["Si", 0.1047, 0.5088, 0.3456], ["N", 0.8643, 0.9196, 0.6806], ["La", 0.9549, 0.9842, 0.3324], ["Si", 0.7673, 0.8782, 0.5733], ["Si", 0.3731, 0.4547, 0.6309], ["O", 0.7849, 0.7461, 0.5295], ["O", 0.4248, 0.8798, 0.4932], ["O", 0.0981, 0.955, 0.0648], ["N", 0.954, 0.3423, 0.5944], ["Si", 0.7449, 0.3954, 0.8164], ["O", 0.1313, 0.2105, 0.6925], ["O", 0.002, 0.4488, 0.2755], ["Si", 0.1018, 0.1504, 0.8269], ["Si", 0.9059, 0.064, 0.676], ["O", 0.9112, 0.5928, 0.6075], ["O", 0.8503, 0.0581, 0.1853], ["O", 0.6684, 0.5046, 0.8473], ["O", 0.3106, 0.2639, 0.3164], ["Si", 0.5868, 0.9296, 0.7497], ["Si", 0.1984, 0.5515, 0.769], ["O", 0.0365, 0.4184, 0.0161], ["Si", 0.5758, 0.7373, 0.9476], ["Si", 0.9475, 0.3312, 0.9512], ["N", 0.3194, 0.9344, 0.1015], ["N", 0.6661, 0.6836, 0.0378], ["N", 0.4542, 0.6355, 0.4086], ["O", 0.644, 0.6012, 0.2694], ["O", 0.4512, 0.8319, 0.2709], ["O", 0.6594, 0.4474, 0.0962], ["Si", 0.0566, 0.2398, 0.5792], ["O", 0.2072, 0.5126, 0.1193], ["Si", 0.3795, 0.9432, 0.6148], ["Si", 0.553, 0.5353, 0.3581], ["N", 0.0001, 0.7698, 0.434], ["O", 0.4813, 0.8146, 0.0211], ["O", 0.3948, 0.0851, 0.5896], ["O", 0.9771, 0.1174, 0.5567], ["O", 0.8578, 0.5776, 0.391], ["Si", 0.3443, 0.1541, 0.2365], ["O", 0.4693, 0.4068, 0.8967], ["Si", 0.1973, 0.9657, 0.1675], ["La", 0.6004, 0.0021, 0.4078], ["O", 0.687, 0.2755, 0.8739], ["Si", 0.7383, 0.0783, 0.1097], ["N", 0.5906, 0.0607, 0.8148], ["Si", 0.8166, 0.282, 0.6146], ["O", 0.6219, 0.8241, 0.8403], ["O", 0.0591, 0.8052, 0.701], ["N", 0.781, 0.372, 0.2775], ["O", 0.1199, 0.6426, 0.2717], ["Si", 0.6903, 0.3199, 0.3853], ["O", 0.4383, 0.0812, 0.309], ["O", 0.7618, 0.2481, 0.4862], ["Si", 0.8701, 0.4949, 0.2794], ["O", 0.1116, 0.7274, 0.0586], ["O", 0.1399, 0.2712, 0.4667], ["O", 0.0143, 0.0289, 0.7689], ["N", 0.5114, 0.4804, 0.6732], ["Si", 0.6055, 0.3948, 0.5994], ["O", 0.6734, 0.2195, 0.1234], ["N", 0.2618, 0.7265, 0.4106], ["La", 0.4209, 0.4134, 0.1103], ["O", 0.3203, 0.699, 0.1489], ["O", 0.24, 0.6823, 0.7271], ["Si", 0.7454, 0.3436, 0.1336], ["O", 0.8542, 0.3152, 0.0587], ["O", 0.3838, 0.238, 0.7718], ["N", 0.298, 0.4502, 0.7564], ["Si", 0.2644, 0.3311, 0.4279], ["O", 0.4435, 0.9104, 0.7352], ["O", 0.7625, 0.081, 0.9666], ["Si", 0.9981, 0.4884, 0.6023], ["O", 0.3071, 0.5552, 0.5657], ["N", 0.8092, 0.1605, 0.7148]]}, "run_times": ["r²SCAN and HSE06 on the channel's crystal in our DFT code (4 atoms): 11 s on 16 vCPUs (Intel Xeon).", "melt, quench and vibrations of the glass with PET-MAD, 6 runs (116 atoms): 2,713 to 3,152 s each on 4 vCPUs (AMD EPYC).", "r²SCAN relaxation of the glass in our DFT code, 6 runs (116 atoms): 167 to 418 s each on 16 vCPUs (AMD EPYC, Intel Xeon).", "levels of the glass in our DFT code, once with HSE06 and twice with dielectric-dependent PBE0, 6 runs (116 atoms): 195 to 285 s each on 16 vCPUs (AMD EPYC).", "melt and quench of the insulator on the channel with PET-MAD, 10 runs (305 atoms): 1,014 to 4,996 s each on 16 vCPUs (AMD EPYC, Intel Xeon).", "r²SCAN relaxation of the stack in our DFT code, 10 runs (395 atoms): 495 to 1,679 s each on 16 vCPUs (AMD EPYC, Intel Xeon)."]}